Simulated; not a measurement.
{"formula": "La2Mg12Ag5", "space_group": "R-3m", "property": "optical response and colour of a metal", "method": {"name": "r²SCAN", "program": "dft", "known_error": "In our tests on 21 metals, its reflectance near 633 nm missed the measured one by 4 percentage points in the median, but by 19 to 28 in copper, TiN and AuAl₂, and in an earlier test by 38 in VN."}, "notes": ["The spectrum is that of independent particles, without local fields or spin–orbit coupling. The free electrons' damping isn't calculated, but taken as 0.1 eV. The transitions between bands are smeared by 0.1 eV, and their lifetimes, which would smooth peaks and dips, are left out.", "A reflectance is a flat surface's at normal incidence, and the colour is that of its mirror reflection in daylight. They and ε are means over polarisations. The film is free-standing and has that mean ε, and the sunlight is AM1.5G. The sphere is far smaller than the wavelength, and a value for a range is a mean over photon energy. The dip is the lowest clear local minimum from 390 to 750 nm, and its place is only rough.", "r²SCAN puts the filled d bands of Ag too high, so any transitions from them begin too low, in a true metal by some tenths of an eV. r²SCAN misplaces the f levels of La, so the transitions from or to them are unreliable.", "The lowest plasmon is taken as the first energy at which ε₁ rises through zero with an ε₂ under 2, or under 5 if that zero is sharp. The strongest peak of energy loss can lie far higher. Over 8 eV ε₁ often grazes zero, so the plasmon can be many eV wide, and another zero could have counted. Its energy hasn't been tested against measurement."], "values": {"unscreened_plasma_energy_of_free_electrons_eV": 3.42, "least_unscreened_plasma_energy_over_polarisations_eV": 3.22, "polarisation_of_plasmon_and_onset": "along c", "lowest_plasmon_eV": 9.86, "interband_onset_eV": null, "reflectance_percent": {"450 nm": 54, "550 nm": 65, "633 nm": 70, "650 nm": 70}, "permittivity_at_633_nm": {"ε1": -13, "ε2": 16}, "dip_in_reflectance": {"wavelength_nm": 480, "reflectance_percent": 53}, "interband_ε2": {"0.5 eV": 120, "0.75 eV": 69, "1 eV": 37, "1.25 eV": 23, "1.5 eV": 23, "2 eV": 15, "3 eV": 12, "5 eV": 2.8}, "plasmonic_quality_−ε1/ε2_at_633_nm": 0.84, "colour_CIELAB": {"L*": 84, "a*": 4, "b*": 10, "C*": 10}, "sunlight_absorbed_by_an_opaque_piece_percent": 31, "daylight_through_a_10_nm_film_percent": 33, "width_of_hyperbolic_range_eV": 0.0, "absorption_of_a_small_sphere_in_water_um2_per_um3": {"400 to 700 nm": 20, "700 to 1350 nm": 4.4}, "mean_interband_ε2_from_800_to_2500_nm": 48}, "structure": {"cell": {"a": 9.99, "c": 14.69}, "sites": [["La", "6c", 0, 0, 0.3397], ["Mg", "18f", 0.2905, 0, 0], ["Mg", "18h", 0.1586, 0.8414, 0.182], ["Ag", "6c", 0, 0, 0.099], ["Ag", "9d", 0.5, 0, 0.5]], "relaxed_in": "r²SCAN", "starting_structure": "a calculated one from the Alexandria database"}, "ground_state": {"method": "r²SCAN", "program": "dft", "energy_above_hull_meV_per_atom": 28, "magnetic_order": "none"}, "notes_on_the_results": {"notes": ["The free electrons' plasma energy is 3.42 eV (3.2 across c and 3.8 along c). The plasmon is given for light polarised along c, where the crystal conducts best. With the transitions between bands, the lowest plasmon lies at 9.86 eV, where that polarisation's ε₁ rises through zero and ε₂, with the free electrons' part, is 0.68.", "Up to 8 eV, the mean ε₂ of the transitions between bands has a local peak of 12 at 2.9 eV. For light polarised along c, the ε₂ of the transitions between bands is already over 1 at 0.3 eV, the lowest energy that is looked at, so no onset is given. A clear window, in which it stays under 1 just above the plasmon, is looked for only where the plasmon lies under 5 eV.", "At 633 nm, depending on the polarisation, it reflects 69% across c and 71% along c, a contrast of 2 points.", "The absorption of a small sphere of it in water has no strong, clear peak between 0.5 and 5 eV, but rises to 189 μm² per μm³ by 5 eV. The sphere's plasmon needs ε₁ near −3.5 and a small ε₂."]}, "run_times": {"this_property": ["r²SCAN single point with independent-particle optics (19 atoms, 175 k-points, 264 bands, k·p interpolation between the k-points): 91 s on 16 vCPUs (Intel Xeon)."]}}